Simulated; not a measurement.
{"formula": "Fe2Ni3Ir5", "space_group": "C2/m", "property": "plasma frequency and Fermi velocity", "method": {"name": "r²SCAN", "program": "The DFT code and BoltzTraP2 26.3.1", "known_error": "In our tests on 28 metals, its plasma frequencies missed the measured ones by 13% in the median and were mostly too high, most of all in the magnets Fe and FeSn, at 1.7 and 2.6 times the measured."}, "notes": ["BoltzTraP2 interpolated the bands from 4888 irreducible k-points. The sums over the Fermi surface are at 300 K, without spin–orbit coupling. The plasma frequency is Drude's, unscreened. All electrons are taken to have one mean free path λ, which isn't calculated. Correlations that make electrons heavier are left out.", "These are the figures of the magnetic order that is given, and can change much with that order.", "The remaining notes are on the crystal's structure and ground state.", "r²SCAN puts the magnetic metals Cr, Fe and Co too low in energy beside many of their compounds, so one that has been made can seem unstable, most of all where that element is among its competing phases.", "r²SCAN can give a metal moments that are too large, or that the real one lacks, and can choose the wrong order."], "structure": {"cell": {"a": 8.304, "b": 3.651, "c": 8.437, "beta": 90.76}, "sites": [["Fe", "4i", 0.1945, 0, 0.3968], ["Ni", "2a", 0, 0, 0], ["Ni", "4i", 0.1058, 0, 0.696], ["Ir", "2d", 0, 0.5, 0.5], ["Ir", "4i", 0.299, 0, 0.105], ["Ir", "4i", 0.4045, 0, 0.7981]], "relaxed_in": "r²SCAN", "starting_structure": "a calculated one from the Alexandria database"}, "values": {"plasma_frequency_eV": 2.82, "rms_fermi_velocity_1e5_m_per_s": 2.31, "resistivity_times_mean_free_path_1e-16_ohm_m2": 15.8, "lowest_plasma_frequency_eV": 2.49, "highest_plasma_frequency_eV": 3.26, "resistivity_times_mean_free_path_along_best_axis_1e-16_ohm_m2": 11.8, "resistivity_times_mean_free_path_along_worst_axis_1e-16_ohm_m2": 19.4}, "ground_state": {"method": "r²SCAN", "program": "dft", "energy_above_hull_meV_per_atom": 31, "magnetic_order": "antiferromagnetic"}, "notes_on_the_results": {"notes": ["The plasma frequency is 3.26 eV along b, 2.66 along a and 2.49 along c, with a root mean square of 2.82. On their own k-mesh, these sums have 0.73 states per eV and atom at the Fermi level.", "The resistivity times λ is 11.8 × 10⁻¹⁶ Ω m² along b, 18.5 at 15° from a and 19.4 at 15° from the normal to the ab plane, with a harmonic mean of 15.8."]}, "run_times": {"this_property": ["r²SCAN single point with band energies, 36 runs (20 atoms, 405 k-points, spin-polarised): from 64 s (bands at 160 k-points) to 3.0 min (bands at 287 k-points) on 16 vCPUs, summing to 63 min.", "BoltzTraP2, band interpolation and Boltzmann transport, 4 runs (20 atoms, 30 bands): from 6 s (214 irreducible k-points) to 16 s (1,594 irreducible k-points) on 4 vCPUs, summing to 37 s.", "BoltzTraP2, band interpolation and Boltzmann transport (20 atoms, 30 bands, 4,888 irreducible k-points): 93 s on 32 vCPUs (AMD EPYC).", "Together these used 18 vCPU-hours."]}}